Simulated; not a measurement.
{"formula": "YAuSi2", "space_group": "Cmcm", "property": "electric field gradients and quadrupole couplings", "method": {"name": "r²SCAN", "program": "dft", "known_error": "These runs use's own PAW data, which differ from the ground state's."}, "notes": ["The gradients are for atoms at rest. Vzz is the tensor's principal value of largest size. A coupling is the size of eQVzz/h, for the isotope's tabulated quadrupole moment Q (Stone, IAEA, INDC(NDS)-0833, 2021). A site's number counts its element's sites in the structure's order.", "Spin–orbit coupling is left out, which can move the gradients at and beside Au. In our tests it moved some heavy elements' by next to nothing, and Bi's in Bi₂Se₃ by over half."], "caution": "Some of these results are doubtful; see the notes after them.", "values": {"sites": {"Y": {"Vzz_1e21_V_per_m2": -1.33, "asymmetry": 0.99}, "Au": {"Vzz_1e21_V_per_m2": -8.79, "asymmetry": 0.67, "Vzz_axis": "along b", "isotope": "197Au", "quadrupole_coupling_size_MHz": 116, "highest_NQR_line_MHz": 62.4}, "Si1": {"Vzz_1e21_V_per_m2": 0.82, "asymmetry": 0.62}, "Si2": {"Vzz_1e21_V_per_m2": 2.81, "asymmetry": 0.18}}}, "structure": {"cell": {"a": 4.19, "b": 16.952, "c": 4.227}, "sites": [["Y", "4c", 0, 0.0969, 0.25], ["Au", "4c", 0, 0.7548, 0.25], ["Si", "4c", 0, 0.3337, 0.25], ["Si", "4c", 0, 0.4688, 0.25]], "relaxed_in": "r²SCAN", "starting_structure": "a calculated one from the Alexandria database"}, "ground_state": {"method": "r²SCAN", "program": "dft", "energy_above_hull_meV_per_atom": 107, "magnetic_order": "none"}, "notes_on_the_results": {"notes": ["By Löwdin's projections in the DFT code, Au's d orbitals hold 9.59 electrons, and dxy + dx²−y² − (dxz + dyz)/2 − dz² is +0.03, with z along the axis of Vzz. These counts move charge from anions to cations, so they compare only between sites with like neighbours, and to about 0.03 electron. A positive imbalance makes Vzz more positive, but uneven p orbitals, which aren't counted, often outweigh it.", "The gradient at Au is less sure than the known error says. Those of linear gold(I) were 11 to 38% too small, and those of square-planar gold(III) up to 1.9 mm/s off, most of all where the measured one is near zero.", "At Y, Si1 and Si2, a coarser mesh of k-points may change the gradient by up to a quarter, or by 0.04 × 10²¹ V/m² where it is small.", "Where the asymmetry is near 1, Vzz's sign and axis say little."]}, "run_times": {"this_property": ["r²SCAN single point with electric field gradients (8 atoms, 2,700 k-points): 2.0 min on 4 vCPUs (Intel Xeon).", "r²SCAN single point with electric field gradients on a coarser k-mesh as a check (8 atoms, 1,200 k-points): 40 s on 4 vCPUs (Intel Xeon).", "r²SCAN single point (8 atoms, 576 k-points): 35 s on 4 vCPUs (Intel Xeon).", "Together these used 13 vCPU-minutes."]}}